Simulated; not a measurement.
{"formula": "BaLa2In2Se7", "space_group": "Pbam", "property": "the band gap in LAK, TASK, mTASK or HLE17, semilocal stand-ins for a hybrid", "method": {"name": "a meta-GGA made for gaps, starting from the crystal as relaxed in r²SCAN+rVV10", "program": "VASP 6.6.1", "settings": {"functional": "LAK"}, "run_in": "LAK", "in_general": "Each meta-GGA is self-consistent on the ground state's structure and magnetic order, without spin–orbit coupling. Against measured gaps, our mean signed errors for s–p semiconductors and for insulators over 4.5 eV were: TASK +0.1 and −0.5 eV, mTASK +0.4 and +0.5, LAK −0.2 and −2.4, HLE17 −0.3 and −1.7, and r²SCAN −0.6 and −2.5. All were low for oxides with empty d shells, and TASK averaged −0.7 in oxides and fluorides. VASP gives the levels, and our own scripts find the band edges. Any check in GPAW calls Libxc through a wrapper of our own for LAK and HLE17, and makes some of its PAW files afresh."}, "structure": {"cell": {"a": 12.138, "b": 12.955, "c": 4.207}, "sites": [["Ba", "2a", 0, 0, 0], ["La", "4g", 0.1184, 0.3566, 0], ["In", "4h", 0.2132, 0.6207, 0.5], ["Se", "2d", 0, 0.5, 0.5], ["Se", "4g", 0.1409, 0.717, 0], ["Se", "4h", 0.08, 0.1939, 0.5], ["Se", "4h", 0.2109, 0.9344, 0.5]], "relaxed_in": "r²SCAN+rVV10", "starting_structure": "a calculated one from the Open Quantum Materials Database"}, "values": {"band_gap_in_LAK_in_eV": 1.52, "excess_of_the_least_direct_gap_over_the_band_gap_in_LAK_in_eV": 0}, "notes_on_the_results": {"notes": ["Band gap in LAK, by VASP, on the structure that r²SCAN+rVV10 gave: 1.52 eV, direct, at Γ.", "Band gap in r²SCAN+rVV10 itself, by our DFT code in the ground state: 1.17 eV, direct, at Γ."]}, "run_times": {"this_calculation": ["VASP, LAK ground state and band-edge search (24 atoms, 20 k-points): 50 min on 16 vCPUs (AMD EPYC)."]}}